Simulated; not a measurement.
{"formula": "CaTi2O4", "space_group": "Pmmn", "property": "orbital make-up of the electronic states", "method": {"name": "r²SCAN+U (U = 1.4 eV on Ti), with Löwdin's projections of the states", "program": "our DFT code", "known_error": "In our tests on eleven compounds of Cr to Ni, VASP's U, which acts on other orbitals than our DFT code's, gave the d states 1 to 9 points more of the valence edge, in one made the lowest empty state another band's, and moved the d states' centre up by up to 0.4 eV and the anion's p down by up to 0.6 in the five where those were compared, while another choice of orbitals often changes a share by 10 to 60% of itself."}, "notes": ["Our DFT code projects the states on free atoms' orbitals, made orthogonal by Löwdin's method, and our own script averages over energy, so counts and shares are approximate.", "A shell's centre is the mean energy of the middle 80% of its filled states, over all its element's atoms, and its marks are the means around their 10% and 90% points. Its count includes its share of the bonds, so a formally empty shell has one too.", "What a shell has below the lowest energy that is counted, as in the 2s bands of N, O and F, is left out, so its count can be short.", "Energies are from the valence-band top, and states are counted down to −12 eV. A shell may have gaps between its marks, so its centre is a mean and needn't be a level. Weight in a distant band can pull a mark far out, and the centre too.", "The U lowers the filled states of the shell that it acts on and raises the empty ones, so these figures depend on its size.", "The shares of the highest filled and the lowest empty state are means over any states that are degenerate with them. Those within 0.3 eV can differ, since a flatter band nearby can outweigh that state.", "The rest of the states lies in shells that aren't named, such as most elements' outer s, or in no orbital, as between the atoms. Most metals' empty p shells aren't projected on, so their neighbours' counts and shares take in part of that weight.", "The empty d shell of Ca is projected on for the shares, and not for the counts.", "The d shell of Ca is wide enough to take in part of the neighbours' states, so its weight in the filled states can be too high.", "The remaining notes are on the crystal's structure and ground state.", "r²SCAN+U can choose the wrong magnetic order, or give one to a crystal that really has none.", "A U can give moments to a compound with one d electron that really has none, as it does the metal SrVO₃, and VO₂, whose ions really pair."], "caution": "The crystal's structure or ground state is in some doubt; see the notes after the results.", "values": {"filled_shells": {"Ti 3d": {"electrons_per_atom": 2.2, "centre_eV": -3.56, "lower_mark_eV": -6.4, "upper_mark_eV": -0.1}, "O 2p": {"electrons_per_atom": 5.1, "centre_eV": -4.93, "lower_mark_eV": -6.3, "upper_mark_eV": -3.6}}, "shares_within_0.3_eV_of_the_valence_band_top_percent": {"Ti 3d": 79, "O 2p": 17, "Ca 3d": 2, "the rest": 2}, "shares_within_0.3_eV_of_the_conduction_band_bottom_percent": {"Ti 3d": 88, "O 2p": 9, "Ca 3d": 1, "the rest": 2}, "shares_of_the_highest_filled_state_percent": {"Ti 3d": 80, "O 2p": 17, "Ca 3d": 1, "the rest": 1}, "shares_of_the_lowest_empty_state_percent": {"Ti 3d": 89, "O 2p": 8, "Ca 3d": 1, "the rest": 3}}, "structure": {"origin_choice": 2, "cell": {"a": 6.039, "b": 11.077, "c": 5.236}, "sites": [["Ca", "2a", 0.25, 0.25, 0.1575], ["Ca", "2b", 0.25, 0.75, 0.4801], ["Ti", "4c", 0, 0, 0], ["Ti", "4e", 0.25, 0.0154, 0.5191], ["O", "4e", 0.25, 0.1033, 0.8403], ["O", "4e", 0.25, 0.5848, 0.181], ["O", "8g", 0.0043, 0.6053, 0.6677]], "relaxed_in": "r²SCAN+U (U = 1.4 eV on Ti)", "starting_structure": "a calculated one from the Alexandria database"}, "ground_state": {"method": "r²SCAN+U", "program": "our DFT code", "energy_above_hull_meV_per_atom": 55, "magnetic_order": "antiferromagnetic"}, "notes_on_the_results": {"notes": ["The remaining notes are on the crystal's structure and ground state.", "The crystal lies 55 meV per atom above another structure of this formula, a measured one (COD 1008153) in space group Cmcm.", "The electrons with a U may settle in several states, and this is the lowest that a search found in this cell."]}, "run_times": {"this_property": ["Our DFT code, r²SCAN+U single point with density of states, 2 runs (56 atoms, 36 k-points, 270-point k-mesh for the density of states, spin-polarised): 3.6 to 4.5 min each on 16 vCPUs (AMD EPYC).", "Of these, the runs added for the analysis of the shells (methods run: r²SCAN+U) used 71 vCPU-minutes.", "Of these, the runs added for the analysis of the band edges (methods run: r²SCAN+U) used 58 vCPU-minutes.", "A calculation may also rest on runs that weren't added for it."]}}